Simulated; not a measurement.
{"material": "amorphous Si₂₃As₁₁Se₅₈Te₈", "family": "selector and phase-change alloys", "design": {"base": "Se", "second": "Te", "second_percent": 8, "third": "As", "third_percent": 11, "fourth": "Si", "fourth_percent": 23}, "nominal_atomic_percent": {"As": 11.0, "Se": 58.0, "Si": 23.0, "Te": 8.0}, "method": "One cell of this glass, which learned potentials quenched from the melt and DFT then relaxed. One cell's values scatter about the glass's. The melts were cooled under a load, which was chosen to bring six trial glasses near their measured densities. So fast a quench leaves more disorder than a real glass has, and the composition may really crystallise or unmix. VASP then calculated the cells in r²SCAN+rVV10 at one k-point, without spin. A learned potential proposes how the ions follow a strain or a field, and directions in which it slides are pinned. That can leave one cell's modulus a fifth too high. The moduli are Voigt's averages, an upper bound. Neighbours are counted within 0.4 Å of the sum of their covalent radii but not across four-membered rings, and their means are over the atoms. The mean bond length averages each kind of bond's median. The formation energy is from the elements' crystals and molecules, with no correction. The electrons' responses are plain r²SCAN's. The spectrum is of independent electrons on a finer mesh, with the empty bands raised by HSE06's shift. Tauc's line is fitted where α is 100,000 to 400,000 per cm. The index is at 1550 nm, from that spectrum alone. The index leaves out the defects' absorption, below the Tauc gap or under 0.25 eV in r²SCAN. A nearly gapless cell's index can be a fifth from the others'.", "check_against_measurements": {"summary": "Against measurements on chalcogenide films and glasses, this method's mean error, and its root-mean-square error in a change, were: density 3% low and 4% (32 cases, and 1 with no value); Young's modulus 14% low and 20% (32 cases); index 7% high and 11% (18 cases); dielectric constant κ 4% high and 24% (8 cases, and 2 with no value); Tauc gap 22% low and 29% (27 cases). Over amorphous materials of all sorts, they were 1% high and 2% for 50 bond lengths, and 1% high and 13% for 53 coordination numbers. Between like materials the Tauc gap did no better than predicting no change. There were too few cases to judge dielectric constant κ. No formation energy or thermal conductivity was compared.", "properties": {"density": {"bar": "met", "least_change_taken_as_resolved": "10%"}, "Young's modulus": {"bar": "missed, with an error in a change of 20%, against a bar of 13% and 44% for predicting no change", "least_change_taken_as_resolved": "22%"}, "refractive index": {"bar": "missed, with an error in a change of 11%, against a bar of 3.5% and 22% for predicting no change", "least_change_taken_as_resolved": "13%"}, "mean bond length": {"bar": "missed, with an error in a change of 2.7% among films, against a bar of 2% and 22% for predicting no change", "least_change_taken_as_resolved": "4%"}, "mean coordination number": {"bar": "missed, with an error in a change of 13% (15% among films), against a bar of 10% and 69% for predicting no change", "least_change_taken_as_resolved": "17%"}}, "failed": {"Tauc gap, between like materials": "an error in a change of 29%, against a bar of 9% and 24% for predicting no change"}}, "atoms_in_the_cell": {"As": 10, "Se": 57, "Si": 23, "Te": 8}, "density_g_per_cm3": 3.697, "youngs_modulus_gpa": 12.532, "mean_coordination": 2.571, "mean_bond_length_angstrom": 2.353, "formation_energy_ev_per_atom": -0.287, "bulk_modulus_gpa": 9.569, "shear_modulus_gpa": 4.889, "failures": [], "structure_from_the_learned_potential": {"cubic_cell_side_angstrom": 14.553, "positions_angstrom": {"As": [[9.982, 12.202, 9.176], [4.502, 0.995, 5.938], [6.682, 4.143, 9.662], [13.145, 6.357, 0.515], [10.416, 0.226, 6.863], [1.876, 7.311, 14.325], [7.059, 13.384, 6.581], [3.697, 13.26, 6.605], [13.677, 4.561, 2.129], [13.343, 11.126, 4.901]], "Se": [[5.532, 10.767, 13.21], [7.897, 7.7, 4.532], [12.059, 7.993, 1.908], [8.882, 0.468, 2.947], [8.411, 0.376, 8.115], [2.353, 12.858, 13.95], [13.709, 3.367, 11.253], [1.539, 9.884, 10.128], [0.103, 14.402, 2.125], [2.106, 1.423, 11.833], [9.543, 4.868, 2.53], [7.682, 3.118, 11.579], [3.49, 1.232, 0.924], [5.348, 0.324, 12.324], [14.13, 7.844, 7.577], [13.292, 0.004, 9.612], [8.709, 10.242, 0.849], [11.608, 3.114, 8.083], [4.631, 2.846, 9.393], [6.249, 13.137, 1.317], [8.468, 11.651, 10.986], [2.916, 5.98, 1.516], [8.441, 7.87, 8.423], [9.299, 13.91, 14.053], [4.32, 3.914, 13.023], [10.642, 1.846, 11.528], [5.869, 11.507, 4.828], [7.091, 5.857, 14.4], [5.427, 9.298, 1.819], [6.164, 4.53, 3.366], [9.212, 8.222, 12.132], [14.429, 6.604, 11.215], [3.042, 9.515, 6.745], [11.581, 11.033, 13.109], [0.791, 2.993, 8.229], [2.263, 14.388, 8.194], [2.737, 6.687, 9.233], [5.663, 0.663, 3.879], [13.722, 0.764, 6.082], [2.028, 9.608, 0.536], [7.283, 2.411, 0.445], [5.326, 9.492, 9.614], [6.043, 6.146, 10.826], [11.372, 10.228, 9.571], [14.276, 11.53, 7.092], [10.661, 5.617, 10.115], [3.941, 7.526, 13.102], [2.928, 12.599, 3.146], [5.423, 13.13, 8.293], [11.697, 1.85, 1.189], [13.644, 14.459, 13.14], [5.445, 6.531, 7.136], [8.649, 4.743, 6.271], [11.586, 12.53, 1.777], [2.463, 1.745, 4.895], [0.503, 9.546, 4.324], [12.869, 8.184, 12.025]], "Si": [[10.133, 11.874, 0.118], [7.53, 4.385, 1.538], [6.531, 10.956, 0.717], [3.23, 8.907, 8.936], [2.252, 13.943, 1.425], [0.766, 9.57, 6.576], [4.24, 2.18, 11.523], [4.205, 9.342, 14.423], [1.297, 1.314, 6.766], [7.657, 6.772, 6.591], [5.196, 13.023, 3.356], [6.263, 7.493, 9.034], [13.428, 1.749, 8.115], [0.77, 7.807, 9.517], [12.853, 1.255, 11.485], [3.332, 0.267, 13.403], [11.019, 6.793, 12.065], [6.552, 3.878, 13.403], [11.618, 3.567, 10.358], [10.469, 14.483, 1.389], [10.168, 10.205, 11.5], [13.774, 1.204, 0.488], [8.096, 5.435, 4.176]], "Te": [[12.175, 7.057, 4.291], [0.513, 3.363, 0.269], [8.515, 11.208, 7.137], [11.266, 9.418, 5.301], [1.034, 6.057, 3.205], [11.128, 5.121, 13.889], [10.169, 12.524, 5.382], [10.282, 1.725, 4.672]]}}, "structure_relaxed_by_dft": {"cubic_cell_side_angstrom": 14.592, "positions_angstrom": {"As": [[10.038, 12.171, 9.117], [4.425, 0.954, 5.966], [6.699, 4.212, 9.68], [13.139, 6.365, 0.515], [10.455, 0.134, 6.847], [1.866, 7.393, 14.395], [7.103, 13.38, 6.574], [3.633, 13.25, 6.55], [13.707, 4.566, 2.128], [13.363, 11.122, 4.952]], "Se": [[5.557, 10.804, 13.261], [7.935, 7.698, 4.557], [12.084, 7.998, 1.932], [8.897, 0.499, 2.945], [8.481, 0.243, 8.166], [2.384, 12.913, 13.952], [13.741, 3.388, 11.25], [1.534, 9.904, 10.255], [0.129, 14.438, 2.094], [2.131, 1.462, 11.845], [9.604, 4.884, 2.534], [7.727, 3.17, 11.577], [3.525, 1.231, 0.917], [5.376, 0.354, 12.333], [14.151, 7.874, 7.702], [13.316, 14.591, 9.652], [8.749, 10.264, 0.779], [11.576, 3.092, 8.103], [4.674, 2.886, 9.414], [6.309, 13.178, 1.336], [8.539, 11.689, 10.957], [2.893, 6.013, 1.516], [8.467, 7.909, 8.431], [9.362, 13.945, 14.085], [4.363, 3.946, 13.042], [10.673, 1.859, 11.577], [5.837, 11.54, 4.839], [7.137, 5.867, 14.421], [5.488, 9.345, 1.843], [6.219, 4.534, 3.323], [9.217, 8.242, 12.156], [14.464, 6.617, 11.324], [3.029, 9.591, 6.881], [11.624, 11.063, 13.137], [0.715, 3.015, 8.196], [2.297, 14.513, 8.166], [2.753, 6.715, 9.342], [5.706, 0.638, 3.958], [13.701, 0.711, 6.125], [2.078, 9.691, 0.564], [7.354, 2.415, 0.402], [5.361, 9.55, 9.664], [6.043, 6.206, 10.863], [11.436, 10.205, 9.615], [14.284, 11.567, 7.147], [10.705, 5.647, 10.132], [3.945, 7.569, 13.168], [2.945, 12.649, 3.123], [5.399, 13.24, 8.223], [11.757, 1.837, 1.258], [13.719, 14.537, 13.159], [5.453, 6.566, 7.19], [8.608, 4.723, 6.296], [11.617, 12.563, 1.797], [2.409, 1.747, 4.859], [0.505, 9.525, 4.429], [12.877, 8.186, 12.111]], "Si": [[10.189, 11.906, 0.113], [7.603, 4.393, 1.512], [6.574, 10.998, 0.72], [3.241, 8.94, 9.057], [2.276, 13.988, 1.396], [0.753, 9.596, 6.681], [4.267, 2.213, 11.541], [4.251, 9.381, 14.49], [1.242, 1.336, 6.732], [7.663, 6.782, 6.617], [5.21, 13.066, 3.349], [6.29, 7.549, 9.068], [13.411, 1.736, 8.14], [0.77, 7.823, 9.623], [12.884, 1.276, 11.508], [3.357, 0.291, 13.422], [11.017, 6.797, 12.095], [6.597, 3.894, 13.417], [11.638, 3.578, 10.376], [10.505, 14.526, 1.404], [10.208, 10.21, 11.525], [13.811, 1.21, 0.479], [8.137, 5.432, 4.179]], "Te": [[12.177, 7.019, 4.314], [0.48, 3.392, 0.236], [8.594, 11.159, 7.032], [11.312, 9.384, 5.333], [1.004, 6.068, 3.197], [11.144, 5.097, 13.902], [10.165, 12.572, 5.258], [10.223, 1.741, 4.729]]}}, "run_times": ["melt and quench on a learned NEP in LAMMPS, and an anneal on PET-MAD-S 1.6, 6 runs (98 to 102 atoms): 612 to 1,436 s each on 4 vCPUs (AMD EPYC, Intel Xeon).", "r²SCAN+rVV10 relaxation in VASP, 6 runs (98 to 102 atoms): 363 to 2,121 s each on 16 vCPUs (AMD EPYC, Intel Xeon).", "r²SCAN response to a field in VASP, 4 runs (98 to 102 atoms): 873 to 1,876 s each on 16 vCPUs (AMD EPYC, Intel Xeon).", "r²SCAN+rVV10 force constants in VASP, 3 runs (98 to 102 atoms): 683 to 791 s each on 16 vCPUs (AMD EPYC).", "r²SCAN+rVV10 elastic constants in VASP, 5 runs (98 to 102 atoms): 705 to 1,114 s each on 16 vCPUs (AMD EPYC, Intel Xeon).", "HSE06 levels in VASP, 4 runs (98 to 102 atoms): 142 to 298 s each on 16 vCPUs (AMD EPYC, Intel Xeon).", "r²SCAN optical spectrum in VASP, 4 runs (98 to 102 atoms): 420 to 850 s each on 16 vCPUs (AMD EPYC, Intel Xeon).", "r²SCAN+rVV10 elastic constants in VASP, with no result: 761 s on 16 vCPUs (Intel Xeon)."]}